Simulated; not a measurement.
{"fragment": "Rh(CH2CHCH)", "formula": "RhC3H4", "face": "MnP-type RhSi(011)", "about": "Part of a network of reactions for the thermal atomic layer deposition of RhSi on itself. The slab was cut from the crystal at rev-vdW-DF2's lattice (a = 5.570, b = 3.107, c = 6.393 Å), and is 7.0 Å thick, with its lowest 50% of atoms held and Si outermost. In rev-vdW-DF2 it had the lowest surface energy of 38 endings of 9 low-index faces that aren't polar, each in its smallest cell, at chemical potentials midway between those of the film's equilibria with its two neighbouring solids. In rev-vdW-DF2's tests of this slab with Cl, CO and an adatom, a finer k-mesh than the energies' moved an energy of adsorption by up to 0.02 eV (1.2%), and more held layers by 0.05 eV (3.8%), where the percentages are of those energies' mean size. The film is taken to be this form of the crystal, though it may grow in another, or be amorphous.", "method": "Plane-wave PAW DFT. rev-vdW-DF2 made the structures and vibrations, from starts that learned potentials proposed, and r²SCAN+rVV10, optB88-vdW and RPBE are single points on those structures. optB88-vdW is close kin to rev-vdW-DF2, so their agreement shows little, and RPBE has no dispersion, so it binds large fragments too weakly. A star marks what is adsorbed. Each fragment is alone in its cell on a clean face, where a film that grows is crowded and rough. Energies are electronic, with no zero-point energy unless they say so. The slab is Rh48Si48, with its lowest 48 atoms held, in a cell of 1.58 nm² by 22.5 Å, with a dipole correction. Its k-mesh is 2×2 shifted for structures and 2×2 shifted for energies, which are extrapolated from a Gaussian smearing of 0.2 eV. Each energy had a search for lower electronic states. rev-vdW-DF2's also tested for a magnet, and the other methods have spin only where it found one. Free molecules and solids were relaxed in rev-vdW-DF2 too, in cells and meshes of their own, and each method has one cutoff for them and the slab. Atoms count as bonded within 1.22 times the sum of their covalent radii plus 0.1 Å, and hollows of different stacking aren't told apart. Wavenumbers are with the slab held still, so by the reduced mass the stretch of a bond to one of its atoms is too low, by up to about half where that atom is much the lighter.", "search": "The learned potential PET-MAD relaxed 112 starts, which were made by docking it at random sites. It then tried 64 changes to the lowest. Another learned potential relaxed 144 more starts. DFT relaxed 5 of the proposed structures.", "known_errors": ["Against 9 binding energies of H, O and small molecules on Ru, Rh and Ir, derived from measurements, the mean absolute error was 0.33 eV (29% of the mean size) in rev-vdW-DF2, 0.49 (43%) in r²SCAN+rVV10, 0.33 (29%) in optB88-vdW and 0.29 (25%) in RPBE. In rev-vdW-DF2, all of them were too strong. RPBE's error is mostly that of NH₃ and two alkanes, which it binds too weakly or not at all. In rev-vdW-DF2, 7 differences between them of over 0.2 eV (0.61 on average) were 25% off, and 100% had the right sign. So rev-vdW-DF2 missed our pass mark (0.2 eV and 25%, with differences under 50% off and 85% right in sign). Trends between faces are barely tested. No measured case had a halogen, a precursor or a large ligand, or was on Mo or a compound.", "In all 26 whole reactions that were checked against tabulated enthalpies (of metal halides, carbonyls and RuO₄), all four methods put the way from the gaseous precursor to the film too far uphill, by a mean 1.6 to 1.9 eV a molecule (47% to 57% of the mean size). Their spread doesn't show this error, and how it's shared among the steps is unknown.", "A random 75 early fragments were searched again, about three times as hard and from another seed. In rev-vdW-DF2 that found a state over 0.1 eV lower (3% of a mean formation energy) in 6 of them, by at most 0.8 eV. The larger ones among them had had about 50 to 65 starts on PET-MAD, where later ones have 112."], "first_starts_that_became_something_else_on_PET-MAD": {"RhH(CH2CHC)*": 1}, "formation_energy_eV": {"reaction": "Rh(solid) + 3 CH4(g) → Rh(CH2CHCH)* + 4 H2(g)", "rev-vdW-DF2": 2.99, "r²SCAN+rVV10": 3.27, "optB88-vdW": 2.97, "RPBE": 3.88, "range": "0.91 eV, 28% of their mean size (0.30 eV without RPBE)", "signs": "agree"}, "in_rev-vdW-DF2": {"bonded": "Rh to 4 Rh and 2 Si; C to 1 Rh and 1 Si", "bonds_to_the_slab_Å": {"Rh1–Si(s)": [2.27, 2.44], "Rh1–Rh(s)": [2.69, 2.75, 2.9, 3.01], "C2–Si(s)": [1.87], "C2–Rh(s)": [2.2]}, "own_bonds_Å": {"C2–H3": 1.1, "Rh1–C4": 2.41, "C2–C4": 1.44, "C4–H5": 1.1, "Rh1–C6": 2.15, "C4–C6": 1.42, "C6–H7": 1.1, "C6–H8": 1.09}, "bader_charge_e": -1.13, "bader_charges_e": {"Rh1": -0.31, "C2": -0.79, "H3": 0.04, "C4": -0.06, "H5": 0.03, "C6": -0.11, "H7": 0.03, "H8": 0.04}, "work_function_eV": {"clean": 4.84, "with_it": 4.58}, "d_band_centre_of_the_bonded_atoms_when_clean_eV": -2.06, "largest_move_of_a_slab_atom_Å": 0.28, "wavenumbers_cm-1": "94 136 159 168 247 280 319 373 459 635 709 843 889 912 966 1135 1179 1234 1370 1446 2931 2999 3029 3086", "poses_and_their_eV_above_it_on_the_structures_mesh": [["Rh to 4 Rh and 2 Si; C to 1 Rh and 1 Si", 0.0], ["Rh to 4 Rh and 2 Si; C to 1 Si", 0.16], ["Rh to 4 Rh and 2 Si; C to 1 Rh; C to 1 Si", 0.16], ["Rh to 3 Rh and 2 Si; C to 1 Si (×2)", 0.18], ["Rh to 4 Rh and 2 Si; C to 1 Rh and 1 Si", 0.19]], "structure_Å": "Rh1 0.00 0.00 0.97; C2 2.79 1.49 1.31; H3 2.35 2.51 1.31; C4 2.02 0.60 2.15; H5 2.46 -0.35 2.45; C6 0.78 1.00 2.71; H7 0.37 0.43 3.55; H8 0.52 2.06 2.69; Si(s) 0.05 0.01 -1.47; Rh(s) 0.22 2.39 -0.84; Rh(s) 0.78 -2.20 -0.75; Rh(s) -1.88 -1.18 -0.55; Rh(s) 2.26 0.44 -0.54; Si(s) -1.75 1.25 0.24; Si(s) 4.34 1.56 0.27"}, "run_times": ["a search for a fragment's poses with the learned potential PET-MAD (104 atoms): 619 s on 16 vCPUs (AMD EPYC).", "relaxations with a learned potential, and not DFT (104 atoms): 33 s on one shared H100.", "rev-vdW-DF2 relaxation of a slab, 6 runs (96 to 104 atoms): 34 to 384 s each on 16 vCPUs (AMD EPYC).", "rev-vdW-DF2 single point on a slab, with a search for lower electronic states, 3 runs (96 to 104 atoms): 20 to 401 s each on 16 vCPUs (AMD EPYC).", "r²SCAN+rVV10 single point on a slab, with a search for lower electronic states, 2 runs (96 to 104 atoms): 98 to 128 s each on 16 vCPUs (AMD EPYC).", "optB88-vdW single point on a slab, with a search for lower electronic states, 2 runs (96 to 104 atoms): 32 to 34 s each on 16 vCPUs (AMD EPYC).", "RPBE single point on a slab, with a search for lower electronic states, 2 runs (96 to 104 atoms): 19 to 34 s each on 16 vCPUs (AMD EPYC).", "rev-vdW-DF2 force constants of an adsorbate by finite differences in the DFT code, 2 runs (104 atoms): 681 to 728 s each on 16 vCPUs (Intel Xeon)."]}